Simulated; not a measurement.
{"formula": "Ni6ZnAl8", "space_group": "R-3", "property": "plasma frequency and Fermi velocity", "method": {"name": "r²SCAN", "program": "The DFT code and BoltzTraP2 26.3.1", "known_error": "In our tests on 28 metals, its plasma frequencies missed the measured ones by 13% in the median and were mostly too high, most of all in the magnets Fe and FeSn, at 1.7 and 2.6 times the measured."}, "notes": ["BoltzTraP2 interpolated the bands from 4512 irreducible k-points. The sums over the Fermi surface are at 300 K, without spin–orbit coupling. The plasma frequency is Drude's, unscreened. All electrons are taken to have one mean free path λ, which isn't calculated. Correlations that make electrons heavier are left out."], "values": {"plasma_frequency_eV": 4.95, "rms_fermi_velocity_1e5_m_per_s": 6.91, "resistivity_times_mean_free_path_1e-16_ohm_m2": 14.7, "lowest_plasma_frequency_eV": 4.28, "highest_plasma_frequency_eV": 5.26, "resistivity_times_mean_free_path_along_best_axis_1e-16_ohm_m2": 13.1, "resistivity_times_mean_free_path_along_worst_axis_1e-16_ohm_m2": 19.6}, "structure": {"cell": {"a": 6.931, "c": 14.621}, "sites": [["Ni", "18f", 0.0003, 0.3353, 0.9507], ["Zn", "3a", 0, 0, 0], ["Al", "6c", 0, 0, 0.3331], ["Al", "18f", 0.001, 0.3319, 0.1168]], "relaxed_in": "r²SCAN", "starting_structure": "a calculated one from the Alexandria database"}, "ground_state": {"method": "r²SCAN", "program": "dft", "energy_above_hull_meV_per_atom": 33, "magnetic_order": "none"}, "notes_on_the_results": {"notes": ["The plasma frequency is 5.26 eV in the ab plane and 4.28 along c, with a root mean square of 4.95. On their own k-mesh, these sums have 0.27 states per eV and atom at the Fermi level.", "The resistivity times λ is 13.1 × 10⁻¹⁶ Ω m² in the ab plane and 19.6 along c, with a harmonic mean of 14.7."]}, "run_times": {"this_property": ["r²SCAN single point with band energies, 14 runs (15 atoms, 7×7×7 k-mesh): from 11 s (bands at 226 k-points) to 27 s (bands at 902 k-points) on 16 vCPUs (AMD EPYC), summing to 4.8 min.", "BoltzTraP2, band interpolation and Boltzmann transport, 4 runs (15 atoms, 5 bands): from 5 s (86 irreducible k-points) to 13 s (1,551 irreducible k-points) on 4 vCPUs (AMD EPYC), summing to 32 s.", "BoltzTraP2, band interpolation and Boltzmann transport (15 atoms, 5 bands, 4,512 irreducible k-points): 64 s on 32 vCPUs (AMD EPYC).", "Together these used 1.9 vCPU-hours."]}}